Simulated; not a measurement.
{"formula": "Ba2FeRuO6", "space_group": "Fm-3m", "property": "magnetocrystalline anisotropy and orbital moments", "method": {"name": "r²SCAN with spin–orbit coupling, in the projected form, by second variation", "program": "dft", "known_error": "On insulators with first-row d³ or high-spin d⁵ ions in our tests, it missed the measured anisotropy by up to 0.35 meV per magnetic atom. On eight of those in the DFT code, second variation missed by up to 0.13 meV, which was half of that crystal's measured value, and gave the wrong sign for one with a tiny anisotropy. r²SCAN has no unique form for spins that can tilt. On 60 random magnets with small cells, in the DFT code but with older PAW data and coarser k-meshes, the spin–orbit part in its multicollinear form, which we trust less, differed from the projected form's by a median of 21%, and had the other sign for 6. In the projected form, second variation came within 10% of self-consistent runs for 56 of the 58 of those that had both."}, "notes": ["These values belong to the calculated collinear order, which may well not be the real one, and another order would have others.", "With 4d and 5d ions we have set three insulators against measurements, whose sizes are uncertain by a factor of two or three. For SrRu₂O₆ and NaOsO₃ r²SCAN gave the measured easy axis, but a smaller size, by up to about five times, or fifteen with canting left out. For (NH₄)₂ReF₆, with rubidium standing in for its ammonium, it gave about twice the size that a powder's susceptibility suggests, and the other sign.", "The anisotropy is for 0 K, and includes the dipolar energy. We haven't tested the orbital moments against measurements.", "The remaining notes are on the crystal's structure and ground state.", "r²SCAN+U can choose the wrong magnetic order, or give one to a crystal that really has none."], "caution": "The crystal's structure or ground state is in some doubt; see the notes after the results.", "values": {"anisotropy_constant_MJ_per_m3": -0.23, "anisotropy_energy_meV_per_magnetic_atom": -0.092, "easy_plane_at_right_angles_to": "[1 1 −1]", "direction_is_clear_of_the_known_error": false, "orbital_moments_μB": {"spins along [1 1 −1]": {"Fe": 0.023, "Ru": -0.012, "O": 0.004}, "spins along [1 −1 0]": {"Fe": 0.022, "Ru": -0.013, "O": 0.004}}}, "structure": {"cell": {"a": 8.026}, "sites": [["Ba", "8c", 0.25, 0.25, 0.25], ["Fe", "4a", 0, 0, 0], ["Ru", "4b", 0.5, 0.5, 0.5], ["O", "24e", 0.2544, 0, 0]], "relaxed_in": "r²SCAN+U (U = 2.5 eV on Fe)", "starting_structure": "a calculated one from the Alexandria database"}, "ground_state": {"method": "r²SCAN+U", "program": "dft", "energy_above_hull_meV_per_atom": 0, "magnetic_order": "antiferromagnetic"}, "notes_on_the_results": {"notes": ["In the calculated order, spins are opposed in half of the Fe–Ru pairs at 4.01 Å and in half of the Fe–Fe pairs at 5.67 Å. The real crystal's pattern can be another.", "Spin–orbit coupling is added to the collinear state by second variation. In r²SCAN the spin moments within atomic spheres are Fe ±3.81; Ru ±1.48; O ±0.21 and ±0.01 μB. This calculation leaves out the U, so its moments and gap differ from the ground state's. The magnetic atoms are taken to be those of Fe and Ru. Without spin–orbit coupling, and on a rough k-mesh, the gap is about 1.0 eV.", "The spins come out lying in the plane at right angles to [1 1 −1]. Along [1 1 −1] they cost 0.092 meV per magnetic atom more, so K = −0.229 MJ/m³, to within about 0.001 from the k-points and their smearing. In our tests on insulators semilocal functionals have missed by as much as this K, so which direction is easiest is in some doubt. The order has less symmetry than the crystal, and this is for the domain whose spins are reversed by the shortest step along [110] and kept by that along [011].", "In meV per magnetic atom, the energy along [1 −1 0] less that along [1 1 −1] is made of −0.061 from spin–orbit coupling in second variation and −0.031 from the dipolar fields between the atoms (without a sample's shape). Half the change in each element's spin–orbit energy is Ba −0.015, Fe +0.000, Ru −0.049, O +0.000. That splits what two elements cause together equally between them, and would add up to the first part if second order were exact.", "Orbital moments are means over a site's atoms, projected on orthogonalised (Löwdin) atomic orbitals, in second variation, and positive where parallel to the atom's spin.", "The dipolar part is summed over the spin density of the run without spin–orbit coupling. It leaves out each atom's field on itself, taking an atom to be all the points that lie nearest to it.", "In its projected form, r²SCAN sees the spin density only along the direction that is being tested, so a tilt of the spins away from that direction has no exchange field.", "The finest k-mesh has 256 points, with a smearing of 0.05 eV. The directions are compared by their free energies at that smearing. The PAW data and the cutoff, of 594 eV, are the defaults of the DFT code.", "The remaining notes are on the crystal's structure and ground state.", "In its magnetic order, a distortion shifts atoms by up to 0.05 Å, which is averaged out in the structure that is given.", "The crystal has moments on Ru, which has no U, and in our tests on such compounds the gap in r²SCAN+U was typically a third of HSE06's.", "The ground state leaves out spin–orbit coupling, which is strong on Ru, and can change or remove the moments, and with them the order and any gap."]}, "run_times": {"this_property": ["r²SCAN single point (20 atoms, 32 k-points, spin-polarised): 36 s on 4 vCPUs (Intel Xeon).", "NumPy and SciPy, dipolar sum over the spin density: 78 s on 4 vCPUs (Intel Xeon).", "r²SCAN single point with force-theorem magnetic anisotropy, continued from the converged state, 2 runs (20 atoms, 32 k-points, spin-polarised): 4.3 min and 6.5 min (256-point k-mesh for the non-self-consistent bands) on 4 vCPUs (Intel Xeon).", "Together these used 51 vCPU-minutes."]}}